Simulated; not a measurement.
{"formula": "CaLaRh4Sn2", "space_group": "P-6m2", "property": "Mössbauer parameters", "of": {"nucleus": "119Sn"}, "method": {"name": "r²SCAN", "program": "dft", "known_error": "In our tests its isomer shifts missed 27 measured ones by 0.12 mm/s on average, and its splittings were typically a quarter off, and too large for tin(II)."}, "notes": ["The parameters are for atoms at rest. Velocities are for the γ ray of 23.87 keV. The splitting has the sign of eQVzz, for the excited level's tabulated quadrupole moment Q of −132 mb (Stone, IAEA, INDC(NDS)-0833, 2021).", "The isomer shift is against CaSnO₃ or SnO₂, from the density at the nucleus by a straight line that is fitted to the measured shifts of 27 sites. How well it ranks similar crystals hasn't been tested.", "Spin–orbit coupling is left out, which can move the gradients at and beside Sn. In our tests it moved some heavy elements' by next to nothing, and Bi's in Bi₂Se₃ by over half."], "structure": {"cell": {"a": 4.49, "c": 9.407}, "sites": [["Ca", "1a", 0, 0, 0], ["La", "1d", "1/3", "2/3", 0.5], ["Rh", "2g", 0, 0, 0.3231], ["Rh", "2h", "1/3", "2/3", 0.181], ["Sn", "2i", "2/3", "1/3", 0.2405]], "relaxed_in": "r²SCAN", "starting_structure": "a calculated one from the Open Quantum Materials Database"}, "values": {"sites": {"Sn": {"isomer_shift_mm_per_s": 1.65, "quadrupole_splitting_mm_per_s": -1.34, "Vzz_1e21_V_per_m2": 16.1, "asymmetry": 0, "Vzz_axis": "along c"}}}, "ground_state": {"method": "r²SCAN", "program": "dft", "energy_above_hull_meV_per_atom": 71, "magnetic_order": "none"}, "notes_on_the_results": {"notes": ["By Löwdin's projections, Sn's valence shell holds 1.35 s and 2.72 p electrons, of which the p orbital along the axis of Vzz holds 0.86 electrons, and the two across it 0.93 each on average. These counts move charge from anions to cations, so they compare only between sites with like neighbours, and to about 0.03 electron. In our tests an imbalance of under 0.2 electron followed the gradient poorly. In a few test crystals an s electron was worth about +3.6 mm/s of shift, and a p electron −0.4."]}, "run_times": {"this_property": ["r²SCAN single point with electric field gradients (8 atoms, 2,916 k-points): 23 s on 16 vCPUs (AMD EPYC).", "r²SCAN single point with electric field gradients (8 atoms, 1,372 k-points): 36 s on 4 vCPUs (AMD EPYC).", "r²SCAN single point (8 atoms, 726 k-points): 32 s on 4 vCPUs (AMD EPYC).", "Together these used 11 vCPU-minutes."]}}